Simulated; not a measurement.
{"formula": "Au2(SeO3)2(SeO4)", "space_group": "Cmc2_1", "property": "point defect", "of": {"defect": "N on O's site", "site": ["O", "8b", 0.1698, 0.2776, 0.535]}, "method": {"name": "r²SCAN+rVV10 supercell at one k-point, searched from several starting structures in PBEsol, corrected for its size, and set against HSE06's band edges", "program": "VASP 6.6.1, with our DFT code for the band edges and the permittivity, and pydefect 0.10.1 for the correction", "known_error": "Twenty-four acceptors' levels were 0.26 eV from measured ones on average, and mostly too deep; formation energies were 0.5 eV off for Schottky and Frenkel pairs, nearly all in halides, and a like calculation of neutral oxygen vacancies was 0.8 eV off."}, "notes": ["The remaining notes are on the crystal's structure and ground state.", "In our tests on compounds of Rh, Ir, Pd, Pt or Au with oxygen or a halogen, the gap in r²SCAN+rVV10 was typically 30 to 50% narrower than HSE06's, which may itself be too wide."], "caution": "Some of these results are doubtful; see the notes after them.", "values": {"host_band_gap_eV": 2.67, "stable_charges": [1, 0], "further_charges_may_be_stable": true, "transition_levels": [{"charges": "+1/0", "above_valence_band_eV": 1.75, "below_conduction_band_eV": 0.92}], "formation_energy_with_fermi_level_at_valence_band_top_eV": {"+1": 2.21, "0": 3.96, "-1": 6.68}, "formation_energy_with_fermi_level_in_mid_gap_eV": 3.54, "growth_for_these_energies": {"chemical_potentials_from_elements_at_0_K_eV": {"N": -1.03, "O": 0.0}, "in_equilibrium_with": ["N₂ gas at 1000 K and 1 bar"]}, "unpaired_electrons": {"+1": 0, "0": 1}}, "structure": {"cell": {"a": 16.738, "b": 6.293, "c": 8.269}, "sites": [["Au", "8b", 0.1597, 0.0324, 0], ["Se", "4a", 0, 0.1351, 0.6558], ["Se", "8b", 0.1605, 0.4587, 0.3785], ["O", "4a", 0, 0.2349, 0.476], ["O", "4a", 0, 0.2897, 0.8111], ["O", "8b", 0.0793, 0.0362, 0.1783], ["O", "8b", 0.1533, 0.3461, 0.0219], ["O", "8b", 0.1698, 0.2776, 0.535], ["O", "8b", 0.2402, 0.0287, 0.8212]], "relaxed_in": "r²SCAN+rVV10", "starting_structure": "a measured one from the Crystallography Open Database"}, "ground_state": {"method": "r²SCAN+rVV10", "program": "our DFT code", "energy_above_hull_meV_per_atom": 8, "magnetic_order": "none"}, "notes_on_the_results": {"notes": ["Charges from +3 to −1 were calculated, in a supercell of 90 atoms whose images lie 10.4 Å apart. There, at one mean-value k-point, away from Γ, VASP relaxed 19 defect structures with PBEsol, and then, with r²SCAN+rVV10, the best at each charge that the defect held. A relaxation stops, often at its first step in the second functional, once it is predicted to gain under 4 meV more in the first or 8 meV in the second, and that gain is counted. One that runs out of steps may have up to 50 meV left. The size correction (after Kumagai and Oba) uses a static permittivity of 4.3 to 8.4 by axis. Of three sites it is on the one that is lowest at a charge of −1, by 0.11 and 1.09 eV in PBEsol. Its other charges were started only there, and on another site its levels may differ. Of the six sites that O has, only three were calculated.", "Aligned by the mean electrostatic potential, HSE06's valence-band top lies 0.86 eV below r²SCAN+rVV10's, and its conduction-band bottom 0.47 eV above r²SCAN+rVV10's, whose gap is 1.34 eV with the supercell's settings. These values leave out spin–orbit coupling, which widens the ground state's gap by 0.08 eV. Unless it is said below, a deep level stays put while those edges move, so its depth changes by that edge's shift.", "No negative state was found to be stable in the gap (though the crossing (0/−1) lies only 0.06 eV inside the conduction band). It isn't clear whether one of its orbitals shifts with a band edge from r²SCAN to HSE06, which leaves its level (+2/+1) unsettled.", "At a charge of 0, with one unpaired electron and 76% of the atoms' spin on one O and one N, it has 1 O at 1.22 Å and 1 Au at 2.05 Å, where O had 1 Se at 1.73 Å and 1 Au at 1.98 Å (of which 1 Se is now 2.02 Å away), and lies 1.6 Å off the site, and 2 O atoms have moved 0.8 to 1.0 Å off their sites. At a charge of +1, it has 1 O at 1.19 Å and 1 Au at 2.04 Å, where O had 1 Se at 1.73 Å and 1 Au at 1.98 Å (of which 1 Se is now 2.17 Å away), and lies 1.5 Å off the site, and 2 O atoms have moved 0.8 to 0.9 Å off their sites. At a charge of +2, with one unpaired electron and 56% of the atoms' spin on three O, it has 1 O at 1.19 Å and 1 Au at 2.05 Å, where O had 1 Se at 1.73 Å and 1 Au at 1.98 Å (of which 1 Se is now 2.24 Å away), and lies 1.5 Å off the site, and 2 O atoms have moved 0.8 to 0.9 Å off their sites.", "At a charge of −1 it or the atoms near it can rearrange, but the best such structure that was found misses being stable by 0.06 eV where it comes nearest: it has 1 O at 1.19 Å and 1 Au at 2.12 Å, where O had 1 Se at 1.73 Å and 1 Au at 1.98 Å (of which 1 Se is now 2.29 Å away), and lies 2.1 Å off the site, and 3 O atoms have moved 0.8 to 1.0 Å off their sites.", "By these energies the crystal can't form from O₂ at 1000 K and 1 bar (−1.10 eV for O), so, of the growths that its competing phases allow, the one that needs the least of that gas is taken, whether or not it is the best. These energies put the crystal 4 meV per atom above its competing phases of other formulas, which is within the functional's error, so it is taken as level with them, which narrows the chemical potentials' range or fixes them.", "At a charge of +3 at least one starting structure didn't settle, or rearranged the whole cell, and is left out.", "At a charge of +2 the last hole lies on the host, is repelled by the defect, and is bound by less than the valence-band top moves from r²SCAN to HSE06, so that charge isn't counted. Whether a charge more positive than +1 is stable isn't known, since that turns on an energy that this method can't give.", "These numbers aren't settled, and are only for information. With the Fermi level at the valence-band top, the formation energy came out at 2.08 eV at a charge of +3 and 1.81 eV at +2. Counted from the valence-band top, the runs put the level (+2/+1) at 0.40 eV.", "Only the nearest neighbours are listed, so longer bonds may be left out. HSE06 often makes so wide a gap too narrow, by a few tenths of an eV or, in the widest, by over 2 eV, so levels may lie further from one edge or both than is given, and one just inside the true gap may be missed. The edges' error also passes into the formation energies of charged states, and of those with a shallow or localised carrier."]}, "run_times": {"this_property": ["Our DFT code, r²SCAN single point (30 atoms, 24 k-points): 29 s on 4 vCPUs (AMD EPYC).", "Our DFT code, r²SCAN single point (30 atoms, 96 k-points): 18 s on 16 vCPUs (AMD EPYC).", "Our DFT code, r²SCAN single point with band energies (30 atoms, 24 k-points, bands at 49 k-points): 26 s on 16 vCPUs (AMD EPYC).", "Our DFT code, r²SCAN single point with band energies, 2 runs (30 atoms): 30 s (24 k-points, bands at 8 k-points) and 31 s (48 k-points, bands at 4 k-points) on 4 vCPUs.", "Our DFT code, HSE06 single point (30 atoms, 48 k-points): 2.3 min on 32 vCPUs (AMD EPYC).", "Our DFT code, r²SCAN DFPT Γ-point phonons, permittivity and Born charges with their ground state (30 atoms, 48 k-points, further k-points of its own for the field's response): 12 s on one H100 GPU.", "pydefect, finite-size charge corrections, 21 runs: 2 to 3 s each on 4 vCPUs (Intel Xeon), summing to 44 s.", "Its runs, timed or not, include those on the perfect crystal, and any on an element, but not those behind its hull of competing phases."]}}